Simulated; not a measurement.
{"formula": "TlPb2Cl5", "space_group": "P2_1/c", "property": "large polarons", "method": {"name": "r²SCAN+rVV10, by Fröhlich's model and Feynman's solution of it, from the band masses, the Born charges and the vibrations at Γ, with the response to a field in r²SCAN", "program": "dft", "known_error": "In our tests on six simple semiconductors and halides, the electrons' coupling lay within 20% of the value that follows from measurements in five (listed by Devreese, arXiv:cond-mat/0004497) and was half of it in CuCl (whose measured phonon we took from memory), and holes, edges of d or f bands and compounds of Pb, Bi or Po weren't tested."}, "notes": ["Spin–orbit coupling is left out. Where an edge is made of the levels of Tl or Pb, other than s levels, it can change that carrier's mass severalfold, and the other values change with the mass.", "Masses are in electron masses, at the polar phonons' energy from each band edge, and α is the Fröhlich coupling. The model leaves out short-range forces, which can trap a carrier whatever its α.", "The remaining notes are on the crystal's structure and ground state.", "Without spin–orbit coupling, the gap in r²SCAN+rVV10 of a halide of Tl or Pb is typically about 10% too narrow.", "With spin–orbit coupling a gap in r²SCAN+rVV10 is usually too narrow, so it needn't be nearer the real one than the gap without."], "caution": "The crystal's structure or ground state is in some doubt; see the notes after the results.", "structure": {"cell": {"a": 8.915, "b": 7.851, "c": 12.4, "beta": 90.19}, "sites": [["Tl", "4e", 0.0109, 0.0526, 0.1666], ["Pb", "4e", 0.2464, 0.569, 0.0069], ["Pb", "4e", 0.495, 0.5167, 0.3244], ["Cl", "4e", 0.0422, 0.1777, 0.4167], ["Cl", "4e", 0.2692, 0.6868, 0.7766], ["Cl", "4e", 0.2763, 0.1556, 0.6886], ["Cl", "4e", 0.2787, 0.5389, 0.5011], ["Cl", "4e", 0.4572, 0.167, 0.4041]], "relaxed_in": "r²SCAN+rVV10", "starting_structure": "a calculated one from the Materials Project"}, "values": {"electron_frohlich_coupling": 4.53, "electron_polaron_binding_meV": 110, "electron_polaron_mass_m_e": null, "hole_frohlich_coupling": 4.19, "hole_polaron_binding_meV": 102, "hole_polaron_mass_m_e": 2.6, "mean_longitudinal_polar_phonon_meV": 23}, "ground_state": {"method": "r²SCAN+rVV10", "program": "dft", "energy_above_hull_meV_per_atom": 0, "magnetic_order": "none"}, "notes_on_the_results": {"notes": ["ε∞ is 4.61 and ε₀ is 26.8, and 1/ε∞ − 1/ε₀, as a mean over directions, is 0.180. The longitudinal polar modes that screen most lie between 19 and 27 meV.", "Electrons, at Γ: the conductivity mass is 0.83, and α uses ⟨√m⟩² = 1.0. Summed over the polar modes, α is 4.53, and with a mean phonon of 23 meV the length √(ħ/2mω) is 12.7 Å. The polaron is bound by 110 meV, and its mass is 3.2. With the band's anisotropy, the coupling adds to the polaron's mass, to first order, as α = 5.27 would in a round band. By direction and band, the masses run from about 0.55 to 3.3 or more, so one mass stands for them only roughly. The band is no ellipsoid, and by a rough estimate its warping could change the polaron's mass by over a fifth. So the polaron's mass counts as no value.", "Holes, at Γ: the conductivity mass is 0.89, and α uses ⟨√m⟩² = 0.89. Summed over the polar modes, α is 4.19, and with a mean phonon of 23 meV the length √(ħ/2mω) is 13.6 Å. The polaron is bound by 102 meV, and its mass is 2.6. The band is no ellipsoid, and by a rough estimate its warping could change the polaron's mass by a tenth to a fifth.", "Each band within 0.12 eV of an edge is calculated out to 0.4 Å⁻¹ from it, and interpolated smoothly between the calculated directions. The conductivity mass is from the carriers' mean squared speed in those bands, by Boltzmann's weights. Their kT is set to two fifths of the phonons' energy, so that a parabolic band's current would be carried at that energy.", "For the coupling and the range of masses, a band is taken as a parabola in each direction, which understates α and the polaron's mass where it flattens further out. Where it doesn't reach the phonons' energy, the parabola is fitted where it comes nearest to that, and is rough. In the coupling, a split-off band counts by its Boltzmann factor at 300 K, or is left out if it's over 0.04 eV away and flat in some direction. A polaron's mass is the conductivity mass times the factor that Feynman's whole solution gives for the ellipsoid that best fits its band.", "The remaining notes are on the crystal's structure and ground state.", "The ground state's band edges weren't searched for again with spin–orbit coupling, so its gap with that may be too wide."]}, "run_times": {"this_property": ["r²SCAN+rVV10 finite-difference Γ-point phonons with their ground state (32 atoms, 18 k-points): 18 min on 16 vCPUs (Intel Xeon).", "r²SCAN DFPT permittivity and Born charges with their ground state (32 atoms, 18 k-points, further k-points of its own for the field's response): 40 s on 16 vCPUs (AMD EPYC).", "r²SCAN+rVV10 single point with band energies (32 atoms, 18 k-points, bands at 105 k-points): 2.2 min on 16 vCPUs (Intel Xeon).", "Together these used 5.7 vCPU-hours."]}}